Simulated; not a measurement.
{"formula": "RbLiPbSe2", "space_group": "C2/m", "property": "band gap", "method": {"name": "HSE06, without phonons or spin–orbit coupling, but for the values that name the coupling", "program": "dft", "known_error": "In our tests on 56 compounds of Tl, Pb or Bi, HSE06 without spin–orbit coupling missed the measured gap by 0.5 eV on average, and was usually too wide."}, "notes": ["HSE06's band edges were sought on its k-mesh, at points where the ground state's bands lie at or near their edges, and where its own levels pointed to a narrower gap. So a place that symmetry doesn't fix is usually taken from those bands, and is only rough.", "The change that spin–orbit coupling makes to the gap is from HSE06 made self-consistent with it.", "In our tests on 16 gaps under 4 eV, HSE06 with the coupling was 0.2 eV narrower than measured on average, and it can be 1 eV narrower in an ionic crystal.", "Coordinates of k are in the reciprocal axes of the conventional cell."], "structure": {"cell": {"a": 15.249, "b": 4.403, "c": 9.366, "beta": 87.24}, "sites": [["Rb", "4i", 0.1765, 0, 0.1919], ["Li", "4i", 0.193, 0, 0.5707], ["Pb", "4i", 0.4531, 0, 0.2678], ["Se", "4i", 0.1465, 0, 0.8381], ["Se", "4i", 0.3629, 0, 0.5296]], "relaxed_in": "r²SCAN+rVV10", "starting_structure": "a calculated one from the Alexandria database"}, "values": {"band_gap_eV": 2.06, "gap_type": "indirect", "valence_top_at": "near k = (1, 0.17, 0)", "conduction_bottom_at": "zone-boundary point k = (1, 0, 0)", "least_direct_gap_eV": 2.15, "least_direct_gap_at": "zone-boundary point k = (1, 0, 0)", "band_gap_with_spin_orbit_eV": 1.88, "least_direct_gap_with_spin_orbit_eV": 1.95}, "ground_state": {"method": "r²SCAN+rVV10", "program": "dft", "energy_above_hull_meV_per_atom": 42, "band_gap_eV": 1.74, "band_gap_with_spin_orbit_eV": 1.57, "magnetic_order": "none"}, "notes_on_the_results": {"notes": ["At their nearest, the two edges' k-points lie 0.24 Å⁻¹ apart."]}, "run_times": {"this_property": ["HSE06 single point with band energies, 2 runs (10 atoms): 11 s (30 k-points, bands at 5 k-points) and 12 s (12 k-points, bands at 1 k-point) on 16 vCPUs.", "HSE06+SOC single point with band energies (10 atoms, 12 k-points, bands at 1 k-point): 35 s on 16 vCPUs (AMD EPYC).", "Together these used 15 vCPU-minutes."]}}